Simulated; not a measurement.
{"subject": "Segregation of N as an interstitial to the coincidence interface of Al3Sc(111) with N-terminated wurtzite AlN(000-1)", "series": ["Guests as interstitials at the coincidence interface of Al3Sc(111) with N-terminated wurtzite AlN(000-1), in which the guest changes", "N as an interstitial at the interfaces of Al3Sc (L12), in which the other material or the faces that meet changes"], "method": "Plane-wave PAW r²SCAN, at a cutoff of 510 eV, with no spin–orbit coupling, zero-point energy or entropy. The periodic cell has 212 sites and one guest for every 1.16 nm² of the interface, 11.6 Å from its images. Its size is fixed, and its second interface, whose atoms are held, is 16.5 Å away across the Al3Sc. The learned potential PET-MAD proposed forms at the interface from 66 starts. r²SCAN relaxed 12 of those forms, mostly the likeliest to be lowest. The perfect crystal, in a cell of 108 sites, was searched likewise. The potential also started the guest on the host's sites, with that atom pushed into a hole or onto the face, and in further holes. Forms that DFT found lower from those are included. Throughout, the perfect crystal included, the guest is an added atom. It may prefer another sort of site, which isn't compared here. A guest beside a vacancy wasn't tried, and a large one may lie lower there. Nor was it tried on the sites of the AlN or inside that, where it may lie lower. Relaxations ran to 0.015 eV/Å, looser than the program's default, on 4 k-points with a Gaussian smearing of 0.25 eV. Each energy is a single point on 20 k-points, at a smearing of 0.15 eV, with a search for lower electronic states, extrapolated to no smearing. In those the program solves a few k-points and interpolates to the rest, which isn't its default, and the search's trials take a coarser mesh. The other cells' meshes are about as dense. The other methods are such single points on r²SCAN's lowest structures, scaled to their own volume of Al3Sc: PBEsol (480 eV, lengths × 0.9961) and RPBE (480 eV, lengths × 1.0128). Neighbours are an element's atoms up to 1.25 times as far as its nearest. A segregation energy is a form's energy less that of the guest's lowest form in the perfect crystal, so a negative one means that the interface binds it. Whether the guest would dissolve or precipitate isn't tested.", "known_errors": "In our tests on 6 cases at interfaces, twice the area moved the lowest segregation energy by 0.04 eV on average (8% of the mean size, and at most 0.11 eV), and the change in the work of separation by 0.07 eV on average (8% of the mean size, and at most 0.18 eV). Harder searches on other potentials found a form over 0.05 eV lower, in the bulk or at the interface, in none of 20 random cases, and on the faces in 4 of 20. None of those tests had a compound wire or SiO2. An added guest in a conducting compound has many forms. ", "lab_check": "Too few measurements could be compared to pass or fail our segregation energies at interfaces. Against the only one, a loosely measured enthalpy at Al's interface with Al₂O₃, r²SCAN bound the guest too weakly, by 57% of the measured size.", "clean_interface": {"method": "r²SCAN", "surface_cells_of_wire_and_partner": [4, 13], "angle_between_their_shortest_lattice_vectors_deg": 13.9, "wire_strain_percent": 0, "partner_principal_strains_percent": [3.2, 3.2], "wire_thickness_A": 16.5, "partner_thickness_A": 10.2, "wire_atoms_in_a_full_layer": 16, "wire_atoms_added_at_the_interface": 12, "wires_outer_layers": [{"atoms": 13, "spacing_from_the_partners_first_layer_A": 1.99}], "pairs_across_the_interface": {"Al-Al": {"shortest_A": 2.93}, "Al-N": {"shortest_A": 1.93, "within_2.3_A": {"pairs_per_nm2": 7.8, "mean_A": 1.95}}, "Sc-Al": {"shortest_A": 3.04, "within_3.49_A": {"pairs_per_nm2": 10.4, "mean_A": 3.22}}, "Sc-N": {"shortest_A": 2.09, "within_2.89_A": {"pairs_per_nm2": 3.5, "mean_A": 2.11}}}, "work_of_separation_J_m2": 3.52, "parted_face": "The faces keep the interface's own arrangement or number of atoms, so they aren't both perfect.", "work_of_adhesion_against_a_perfect_face_J_m2": 3.15, "work_of_parting_one_layer_within_the_wire_J_m2": 1.97, "found_by": "learned potentials' searches over translations and the number of the wire's formula units, with the lowest forms relaxed in r²SCAN. The orientation and termination were chosen, and the interface was kept sharp.", "antisites": "Unlike atoms of the wire have changed places beside the clean interface, so some may lie on the other element's sites. Sites here are named by their atoms in the clean cell. So a guest or vacancy in such an atom's place is really on the other sublattice, and its binding includes that antisite's removal, while the other element in its place restores the crystal's order."}, "in_the_perfect_crystal": [{"form": "interstitial", "r²SCAN": {"nearest_site_of_the_clean_cell_A": 2.04, "guest_to_neighbours_A": {"Al": [2.02, 2.02, 2.02, 2.02], "Sc": [2.16, 2.16]}, "guest_Voronoi_volume_A3": 8.8, "largest_move_of_the_host_A": 0.12, "guest_Bader_charge_e": -2.69}}, {"form": "interstitial", "r²SCAN": {"nearest_site_of_the_clean_cell_A": 1.68, "guest_to_neighbours_A": {"Al": [1.83, 1.83, 1.84], "Sc": [2.06]}, "guest_Voronoi_volume_A3": 10.4, "largest_move_of_the_host_A": 0.15, "guest_Bader_charge_e": -2.44, "above_the_lowest_eV": 0.7}}], "at_the_interface": [{"form": "interstitial, 1.6 Å from the plane", "such_places_per_nm2": 0.86, "r²SCAN": {"nearest_site_of_the_clean_cell_A": 1.78, "guest_to_neighbours_A": {"Al": [1.85, 1.92], "Sc": [2.06, 2.07]}, "guest_Voronoi_volume_A3": 11.6, "largest_move_of_the_host_A": 0.27, "guest_Bader_charge_e": -2.26, "segregation_energy_eV": -1.56}}, {"form": "interstitial, 1.5 Å from the plane", "such_places_per_nm2": 0.86, "r²SCAN": {"nearest_site_of_the_clean_cell_A": 1.73, "guest_to_neighbours_A": {"Al": [1.85, 1.93], "Sc": [2.05, 2.1]}, "guest_Voronoi_volume_A3": 11.8, "largest_move_of_the_host_A": 0.33, "guest_Bader_charge_e": -2.26, "segregation_energy_eV": -1.56}}, {"form": "interstitial, 1.6 Å from the plane", "such_places_per_nm2": 0.86, "r²SCAN": {"nearest_site_of_the_clean_cell_A": 1.74, "guest_to_neighbours_A": {"Al": [1.85, 1.92], "Sc": [2.05, 2.09]}, "guest_Voronoi_volume_A3": 11.7, "largest_move_of_the_host_A": 0.29, "guest_Bader_charge_e": -2.26, "segregation_energy_eV": -1.55}}, {"form": "interstitial, 1.9 Å from the plane", "such_places_per_nm2": 0.86, "r²SCAN": {"nearest_site_of_the_clean_cell_A": 1.8, "guest_to_neighbours_A": {"Al": [1.97, 1.98, 2.16], "Sc": [2.14, 2.15]}, "guest_Voronoi_volume_A3": 11.6, "largest_move_of_the_host_A": 0.22, "guest_Bader_charge_e": -2.4, "segregation_energy_eV": -1.54}}, {"form": "interstitial, 1.9 Å from the plane", "such_places_per_nm2": 0.86, "r²SCAN": {"nearest_site_of_the_clean_cell_A": 1.8, "guest_to_neighbours_A": {"Al": [1.97, 1.98, 2.15], "Sc": [2.15, 2.15]}, "guest_Voronoi_volume_A3": 11.6, "largest_move_of_the_host_A": 0.21, "guest_Bader_charge_e": -2.4, "segregation_energy_eV": -1.54}}, {"form": "interstitial, 1.9 Å from the plane", "such_places_per_nm2": 0.86, "r²SCAN": {"nearest_site_of_the_clean_cell_A": 1.82, "guest_to_neighbours_A": {"Al": [1.97, 1.98, 2.17], "Sc": [2.14, 2.15]}, "guest_Voronoi_volume_A3": 11.6, "largest_move_of_the_host_A": 0.2, "guest_Bader_charge_e": -2.37, "segregation_energy_eV": -1.54}}], "lowest_form": {"segregation_energy_eV": {"r²SCAN": -1.56, "RPBE": -1.42}, "agreement": "The methods agree on the sign. In r²SCAN and RPBE the interface binds the guest. They span 0.14 eV, or 9% of the largest."}, "cohesion": {"method": "The cell is parted between its two materials by 13 Å of vacuum, with a dipole correction, and relaxed. The change in the work of separation is the guest's energy on the faces less that in its lowest form at the interface (Rice and Wang's measure), so a positive one strengthens it and a negative one embrittles it. This is ideal brittle parting, with no plasticity, and it matters only as far as the guest gathers there. r²SCAN relaxed 17 of the potential's forms on the faces. The two materials stay joined at the cell's second interface.", "lab_check": "This sort missed its lab check, of the sign of a guest's effect on adhesion. With the guest in the lowest form that counted on either face, r²SCAN (in some cases r²SCAN+rVV10) had the right sign in 12 of 13 cases where it lowers a measured adhesion, and in 6 of 11 where it raises one (3 of 11 before we found values on oxides' faces unsound, and stopped counting them). With the guest kept on the wire's face those were 9 of 13 and 9 of 11. Most of the measurements are loose, and a bare face can be far more reactive than a real one.", "doubts": ["Some of these results are doubtful; see the notes after them."], "with_the_guest_on_the_face_of_the_wire": {"form": "added, 1.4 Å beneath the outermost plane of the face of Al3Sc, though open to the vacuum", "r²SCAN": {"guest_to_neighbours_A": {"Al": [1.98, 1.99, 1.99], "Sc": [2.06, 2.18]}, "largest_move_of_the_host_A": 0.21, "guest_Bader_charge_e": -2.47, "change_in_work_function_eV": -0.03, "segregation_energy_eV": -1.2}, "change_in_work_of_separation_eV_per_guest": {"r²SCAN": 0.36, "RPBE": 0.31}, "at_this_coverage": {"r²SCAN": {"J_m2": 0.05, "percent_of_the_clean_work": 1.4}}, "agreement": "The methods agree on the sign. In r²SCAN and RPBE it raises the work of separation of the interface. They span 0.05 eV, or 14% of the largest."}, "with_the_guest_on_the_face_of_the_other_material": {"form": "added, 2.4 Å beyond the outermost plane of the face of AlN", "r²SCAN": {"guest_to_neighbours_A": {"N": [1.09]}, "largest_move_of_the_host_A": 1.39, "guest_Bader_charge_e": 0.13, "change_in_work_function_eV": 0.07, "segregation_energy_eV": 0.34}, "change_in_work_of_separation_eV_per_guest": {"r²SCAN": 1.9, "RPBE": 0.74}, "at_this_coverage": {"r²SCAN": {"J_m2": 0.26, "percent_of_the_clean_work": 7.5}}, "agreement": "The methods agree on the sign. In r²SCAN and RPBE it raises the work of this parting, which isn't the easiest. They span 1.16 eV, or 61% of the largest."}, "notes_on_the_results": {"doubts": ["Relaxed again without the guest, the host of the form on the Al3Sc ends in another form, 0.39 eV below the clean parted cell in r²SCAN. The guest's energies there count from that host. If it takes that form only once the guest has gone, they're too high by as much.", "In r²SCAN, PBEsol and RPBE, on the faces, the cell without the guest is magnetic, and the guest can change its moments.", "The clean Al3Sc parts more easily within itself, so this isn't where the joint would break, and its own atoms may also gain by staying on the other face.", "So its faces are metastable, and the value of a guest that disturbs them is unsure by up to about 0.4 eV."]}}, "structure": {"about": "The lowest form at the interface, relaxed in r²SCAN, in Å, from the guest outwards. The interface is normal to z.", "cell": [[11.558, 0.0, 0.0], [-5.779, 10.01, 0.0], [0.436, -1.821, 26.687]], "atoms": "N 0.00 0.00 0.00; Al -1.72 0.24 0.64; Al -0.40 0.61 -1.77; Sc 0.75 -1.91 0.18; Sc 1.50 1.33 0.48; N -1.50 0.40 2.54; Al 0.32 -0.13 3.01; N 0.78 -1.91 2.40; Al 2.38 0.65 -2.02; N 1.65 1.19 2.58; Al -2.09 -1.79 -1.90; Al 0.85 3.11 -1.73; Al -0.53 3.76 0.63; Sc -2.42 -3.00 0.52; Al -3.52 0.64 -1.62; Al 3.95 -0.84 0.56; Sc -2.09 3.12 -1.74; Al 0.83 -0.22 -4.09; Al -1.88 2.21 3.07; Al -2.81 -0.90 3.10; Al 3.44 -1.98 -1.76; N -0.56 3.48 2.57; N -2.34 -2.69 2.60; Al -0.53 -3.19 3.02; Al 1.21 2.98 3.11; Al -0.72 -4.10 -1.77; Al -3.70 2.53 0.63; Al 2.54 -2.39 3.02; Sc -2.09 -0.13 -4.12; Al 3.43 0.69 3.06; Al -4.69 -0.24 0.66; N 3.91 -1.11 2.51; Al -0.63 2.32 -4.13; Al 2.33 4.23 0.63; Al -0.63 -2.63 -4.12; N 0.33 -0.12 4.93; Al 2.04 -4.28 -1.88; N -3.66 2.72 2.56; Sc 3.75 3.27 -1.70; Sc 3.34 -4.04 0.50; N -4.58 -0.37 2.59; Al 2.28 2.33 -4.18; Al 2.18 -2.68 -4.16; Al 5.14 0.67 -1.72; N 2.54 4.25 2.58; N -0.11 -5.01 2.47; Sc 3.75 -0.21 -4.19; Al -1.43 0.41 5.50; N 3.01 -4.19 2.56; N -1.88 2.20 4.98; N -2.79 -0.87 5.02; Al 1.66 1.17 5.49; Al 0.77 -1.89 5.50; Al -3.55 2.32 -4.09; N -0.53 -3.19 4.94; N 1.22 2.98 5.01; Al -5.00 1.44 3.08; N 2.55 -2.39 4.94; Al -3.56 -2.66 -4.14; N 3.44 0.68 4.97; Al -4.98 3.14 -1.66; Sc 0.78 4.82 -4.10; Al -4.98 -0.18 -4.09; Al -2.32 -2.69 5.48; Al -0.56 3.49 5.52; Al -0.66 -1.02 -6.50; Al 5.66 -1.64 3.10; Al -2.13 4.82 -4.15; Sc 0.78 1.48 -6.52; Al 3.86 -1.11 5.50; Al -4.10 4.53 3.04; Sc 6.42 -1.86 -1.70; Al 5.02 -4.39 -1.77; Al -6.62 1.96 0.65; Al 2.24 -1.02 -6.51; Al -2.10 1.49 -6.50; Al 5.08 -2.71 -4.12; Al -3.65 2.74 5.50; Al -4.56 -0.35 5.56; N -5.00 1.44 5.01; Al 6.28 -3.59 0.65; Al 4.78 -4.72 3.09; Al -0.11 -4.98 5.51; Al 2.56 4.26 5.52; Al 0.78 -3.53 -6.51; Al -3.55 -1.03 -6.49; N 6.11 -3.43 2.61; N -6.78 1.97 2.57; Al 2.99 -4.19 5.49; N -1.40 0.41 7.40; Al -5.74 4.87 0.53; Al 3.67 1.49 -6.51; Al -0.66 3.98 -6.50; N 1.67 1.18 7.40; N 0.77 -1.89 7.41; Sc -2.11 -3.53 -6.51; N 5.66 -1.63 5.03; N -4.12 4.52 4.95; Al 2.22 3.99 -6.50; Al -6.43 2.32 -4.10; Al 0.37 -0.09 7.98; Sc -5.04 4.80 -4.13; N -2.32 -2.69 7.39; N -0.56 3.49 7.42; Sc 3.68 -3.52 -6.52; Sc -4.99 1.48 -6.47; Al 5.14 -1.04 -6.51; N 4.77 -4.73 4.99; Al -2.67 -0.90 7.89; Al -3.54 3.98 -6.50; N 3.86 -1.11 7.40; Al -1.87 2.20 7.96; Al 1.22 2.98 7.94; Al -0.55 -3.18 7.96; Al 2.54 -2.40 7.95; N -3.64 2.75 7.39; Al 3.45 0.70 7.95; Al -7.24 3.76 3.06; N -4.56 -0.35 7.55; Al 6.10 -3.45 5.51; Al -0.66 0.65 -8.87; N -0.11 -4.97 7.42; N 2.55 4.27 7.42; Al -6.80 1.98 5.49; N 3.00 -4.19 7.41; Sc 0.78 -1.86 -8.88; Al 2.23 0.63 -8.87; Al 7.98 -4.26 -1.76; Al -2.10 -1.86 -8.87; Al 7.88 -3.97 3.11; Al 0.78 3.15 -8.87; Al -5.02 1.56 7.89; N -7.22 3.77 4.96; Al -3.54 0.64 -8.85; Sc -2.11 3.15 -8.88; Al 3.68 -1.87 -8.88; Al 1.67 -5.47 7.95; Al 5.59 -1.70 7.89; Al 6.57 -3.53 -6.50; Al -0.67 -4.36 -8.87; N 0.38 -0.09 9.92; Al -6.45 3.98 -6.50; Sc 3.66 3.14 -8.88; Al 2.22 -4.36 -8.87; N 7.88 -3.96 5.00; Al -7.89 4.87 -4.11; N 6.09 -3.46 7.41; N -2.74 -0.88 9.80; N -6.80 2.00 7.40; Al 5.12 0.63 -8.86; N -1.87 2.17 9.85; N 1.22 2.99 9.84; N -0.56 -3.17 9.86; Al 4.76 -4.74 7.98; N 2.56 -2.39 9.86; N 3.48 0.72 9.84; Al -1.42 0.39 10.48; Al -5.00 3.15 -8.85; Al 0.78 -1.91 10.45; Al 1.72 1.24 10.46; Al -4.55 -0.34 9.73; Al -0.54 3.44 10.46; Al -2.36 -2.68 10.45; N -5.00 1.49 9.80; Al 5.12 -4.36 -8.87; Al 3.89 -1.07 10.45; Sc 6.57 -1.87 -8.88; N -3.71 -3.93 9.84; Al 0.78 -0.21 -11.25; Al -3.63 2.72 10.45; N 1.67 -5.48 9.86; Sc -2.08 -0.18 -11.21; N 5.64 -1.64 9.80; Al -7.24 3.79 7.99; Al -0.68 2.32 -11.25; Al -0.09 -4.95 10.45; Al -0.66 -2.69 -11.25; Al 2.98 -4.18 10.45; Al 2.22 2.29 -11.27; Al 2.21 -2.70 -11.25; Sc 3.68 -0.23 -11.22; Al 7.87 -3.95 7.95; N 4.76 -4.75 9.91; Al -3.56 2.32 -11.22; Al -3.54 -2.70 -11.27; Sc 0.78 4.81 -11.21; Al -4.98 -0.21 -11.22; Al -2.12 4.81 -11.27; Al 6.08 -3.42 10.46; Al -6.76 1.99 10.47; Al 5.14 -2.70 -11.25; Al 8.01 -4.37 -8.87; N -7.25 3.80 9.92; Al -6.46 2.29 -11.22; Sc 1.16 -0.36 13.09; Sc -5.03 4.81 -11.21; Al -1.72 -0.33 13.10; Al -0.25 2.19 13.03; Al -0.24 -2.85 12.99; Al 2.62 2.10 13.03; Al 2.67 -2.87 13.00; Al -3.17 2.16 13.07; Al 4.10 -0.42 13.07; Al -3.07 -2.84 13.06; Sc -4.57 -0.37 13.18; Al 1.20 -5.38 13.00; Sc -1.65 -5.41 13.09; Al 8.27 -5.72 10.45; Al 5.59 -2.86 13.09; Al -7.90 4.78 -11.25; Al -6.02 2.09 13.10; Sc 4.13 -5.32 13.10; Al 7.04 -5.38 13.03"}, "notes_on_the_results": {"doubts": ["In PBEsol, at the interface, there's no value. Another form or spin state lies over 0.05 eV below r²SCAN's lowest there, in that method."]}, "run_times": ["relaxations with the learned potential PET-MAD, which propose the guest's sites, 4 runs (108 to 212 atoms): 170 to 763 s each on 16 vCPUs (AMD EPYC, Intel Xeon).", "r²SCAN relaxation, 20 runs (108 to 213 atoms): 79 to 1,037 s each on 8 vCPUs (AMD EPYC, Intel Xeon).", "r²SCAN single point, with a search for lower electronic states, in the DFT code, 3 runs (108 to 109 atoms): 355 to 442 s each on 8 vCPUs (AMD EPYC).", "PBEsol stresses of the perfect crystal, for its lattice, in the DFT code (4 atoms): 5 s on 16 vCPUs (AMD EPYC).", "PBEsol single point, with a search for lower electronic states, in the DFT code, 2 runs (108 to 109 atoms): 115 to 137 s each on 8 vCPUs (AMD EPYC).", "RPBE stresses of the perfect crystal, for its lattice, in the DFT code (4 atoms): 5 s on 16 vCPUs (AMD EPYC).", "RPBE single point, with a search for lower electronic states, in the DFT code, 2 runs (108 to 109 atoms): 137 to 166 s each on 8 vCPUs (AMD EPYC).", "r²SCAN single point, with a search for lower electronic states, in the DFT code, 7 runs (212 to 213 atoms): 36 to 181 s each on one H100.", "r²SCAN single point, with a search for lower electronic states, in the DFT code, 6 runs (213 atoms): 807 to 2,790 s each on 16 vCPUs (AMD EPYC, Intel Xeon).", "PBEsol single point, with a search for lower electronic states, in the DFT code (213 atoms): 862 s on 16 vCPUs (Intel Xeon).", "PBEsol single point, with a search for lower electronic states, in the DFT code, 6 runs (212 to 213 atoms): 25 to 122 s each on one H100.", "RPBE single point, with a search for lower electronic states, in the DFT code (213 atoms): 1,090 s on 16 vCPUs (Intel Xeon).", "RPBE single point, with a search for lower electronic states, in the DFT code, 6 runs (212 to 213 atoms): 24 to 125 s each on one H100.", "r²SCAN relaxation, 27 runs (212 to 213 atoms): 33 to 92 s each on one H100.", "r²SCAN relaxation, 3 runs (213 atoms): 1,066 to 1,669 s each on 16 vCPUs (Intel Xeon)."]}